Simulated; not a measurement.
{"formula": "Ba2Ga4Al", "space_group": "P2_1/m", "property": "optical response and colour of a metal", "method": {"name": "r²SCAN", "program": "dft", "known_error": "In our tests on 21 metals, its reflectance near 633 nm missed the measured one by 4 percentage points in the median, but by 19 to 28 in copper, TiN and AuAl₂, and in an earlier test by 38 in VN."}, "notes": ["The spectrum is that of independent particles, without local fields or spin–orbit coupling. The free electrons' damping isn't calculated, but taken as 0.1 eV. The transitions between bands are smeared by 0.1 eV, and their lifetimes, which would smooth peaks and dips, are left out.", "A reflectance is a flat surface's at normal incidence, and the colour is that of its mirror reflection in daylight. They and ε are means over polarisations. The film is free-standing and has that mean ε, and the sunlight is AM1.5G. The sphere is far smaller than the wavelength, and a value for a range is a mean over photon energy.", "The lowest plasmon is taken as the first energy at which ε₁ rises through zero with an ε₂ under 2, or under 5 if that zero is sharp. The strongest peak of energy loss can lie far higher. Over 8 eV ε₁ often grazes zero, so the plasmon can be many eV wide, and another zero could have counted. Its energy hasn't been tested against measurement."], "structure": {"cell": {"a": 6.407, "b": 6.629, "c": 8.955, "beta": 109.1}, "sites": [["Ba", "2e", 0.1123, 0.25, 0.3938], ["Ba", "2e", 0.7486, 0.25, 0.974], ["Ga", "2e", 0.3002, 0.25, 0.0958], ["Ga", "2e", 0.708, 0.25, 0.5881], ["Ga", "4f", 0.4257, 0.5325, 0.689], ["Al", "2e", 0.1714, 0.25, 0.7802]], "relaxed_in": "r²SCAN", "starting_structure": "a calculated one from the Alexandria database"}, "values": {"unscreened_plasma_energy_of_free_electrons_eV": 2.63, "least_unscreened_plasma_energy_over_polarisations_eV": 1.94, "polarisation_of_plasmon_and_onset": "in the direction in which the crystal conducts best", "lowest_plasmon_eV": 11.31, "interband_onset_eV": null, "reflectance_percent": {"450 nm": 62, "550 nm": 61, "633 nm": 60, "650 nm": 59}, "permittivity_at_633_nm": {"ε1": 1.5, "ε2": 31}, "interband_ε2": {"0.5 eV": 47, "0.75 eV": 42, "1 eV": 33, "1.25 eV": 30, "1.5 eV": 26, "2 eV": 30, "3 eV": 14, "5 eV": 4.9}, "colour_CIELAB": {"L*": 82, "a*": -1, "b*": -1, "C*": 1}, "sunlight_absorbed_by_an_opaque_piece_percent": 41, "daylight_through_a_10_nm_film_percent": 16, "width_of_hyperbolic_range_eV": 0.0, "absorption_of_a_small_sphere_in_water_um2_per_um3": {"400 to 700 nm": 12, "700 to 1350 nm": 4.3}, "mean_interband_ε2_from_800_to_2500_nm": 35}, "ground_state": {"method": "r²SCAN", "program": "dft", "energy_above_hull_meV_per_atom": 116, "magnetic_order": "none"}, "notes_on_the_results": {"notes": ["The free electrons' plasma energy is 2.63 eV (3.2 along b, 2.5 at 4° from c and 1.9 nearly perpendicular to the bc plane). The plasmon is given for light polarised in the direction in which the crystal conducts best. That polarisation's ε₁ first rises through zero at 0.51 eV, but with an ε₂ of 58 that is too damped to count as a plasmon. The lowest zero that is sharp, or has little loss, is the plasmon at 11.31 eV.", "For light polarised in the direction in which the crystal conducts best, the ε₂ of the transitions between bands is already over 1 at 0.3 eV, the lowest energy that is looked at, so no onset is given. A clear window, in which it stays under 1 just above the plasmon, is looked for only where the plasmon lies under 5 eV.", "At 633 nm, by axis, ε is −1.5 + 33i at 20° from c, 0.11 + 25i along b and 6.0 + 34i at 39° from a. Depending on the polarisation, the reflectance runs from 57 to 62%, a contrast of 5 points.", "The absorption of a small sphere of it in water has no strong, clear peak between 0.5 and 5 eV, but rises to 107 μm² per μm³ by 5 eV. The sphere's plasmon needs ε₁ near −3.5 and a small ε₂.", "From 1.18 eV to 1.57 eV, ε₁ is negative for one polarisation and positive for another, and that is the widest of several such stretches. But to count as hyperbolic it has to be larger in size than ε₂ in both, and no such range is 0.05 eV wide. Within that stretch it comes nearest at 1.32 eV, where ε is −5.2 + 31i along b and 18 + 26i at 30° from a."]}, "run_times": {"this_property": ["r²SCAN single point with independent-particle optics (14 atoms, 180 k-points, 90-point k-mesh for the optics, 195 bands, k·p interpolation between the k-points): 59 s on 16 vCPUs (Intel Xeon)."]}}